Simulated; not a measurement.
{"formula": "SrFe2Si2", "space_group": "I4/mmm", "property": "magnetic ordering temperature, exchange couplings and magnons", "method": {"name": "r²SCAN linear response, with a classical Monte Carlo", "program": "The DFT code and UppASD 6.0.2"}, "notes": ["The spins are turned slightly, with all the electrons free to relax, and the energy is mapped on E = −Σ J e·e over pairs of unit vectors, so a positive J favours parallel spins.", "The model leaves out anisotropy, which can hold a collinear order against a small gain.", "The Curie–Weiss temperature is much rougher than an ordering temperature, and can have the wrong sign where couplings compete.", "A coupling's neighbours are the number of such pairs that an atom of its first site has, on average.", "The remaining notes are on the crystal's structure and ground state.", "r²SCAN puts the magnetic metals Cr, Fe and Co too low in energy beside many of their compounds, so one that has been made can seem unstable, most of all where that element is among its competing phases.", "r²SCAN can give a metal moments that are too large, or that the real one lacks, and can choose the wrong order."], "caution": "Some of these results are doubtful; see the notes after them.", "structure": {"cell": {"a": 4.136, "c": 10.387}, "sites": [["Sr", "2a", 0, 0, 0], ["Fe", "4d", 0, 0.5, 0.25], ["Si", "4e", 0, 0, 0.3503]], "relaxed_in": "r²SCAN", "starting_structure": "a calculated one from the Open Quantum Materials Database"}, "values": {"neel_temperature_K": null, "mean_field_temperature_K": null, "curie_weiss_temperature_K": -1130, "model_keeps_the_order": false, "magnon_bandwidth_meV": null, "mean_spins_with_what_they_induce_μB": {"Fe": 2.02}, "chief_couplings": [{"pair": "Fe–Fe", "distance_Å": 2.92, "neighbours": 4, "spins": "opposed", "J_meV": -66.6}, {"pair": "Fe–Fe", "distance_Å": 4.14, "neighbours": 4, "spins": "parallel", "J_meV": -53.0}, {"pair": "Fe–Fe", "distance_Å": 5.85, "neighbours": 4, "spins": "parallel", "J_meV": 23.5}, {"pair": "Fe–Fe", "distance_Å": 6.54, "neighbours": 8, "spins": "opposed", "J_meV": 6.9}, {"pair": "Fe–Fe", "distance_Å": 6.64, "neighbours": 4, "spins": "opposed", "J_meV": -5.9}, {"pair": "Fe–Fe", "distance_Å": 6.64, "neighbours": 4, "spins": "opposed", "J_meV": -2.2}, {"pair": "Fe–Fe", "distance_Å": 8.27, "neighbours": 4, "spins": "parallel", "J_meV": 8.6}]}, "ground_state": {"method": "r²SCAN", "program": "dft", "energy_above_hull_meV_per_atom": 108, "magnetic_order": "antiferromagnetic"}, "notes_on_the_results": {"notes": ["With all its spins parallel, the crystal lies 32 meV per spin above this order in r²SCAN, which is far less than in the model. So its spins don't follow the model, and none of these values can be relied on.", "In this calculation it is a metal.", "All of one atom's couplings add up to: Fe +163 meV. In such a sum each counts as positive where it favours this order. The model fades them out between 12 and 24 Å, and each sum is of the faded ones, though the chief couplings are given whole. In the model, parallel spins lie 227 meV per spin above this order, with the structure held.", "Cooled in UppASD, the model ends in another collinear order, 110 meV per spin below this order. That gain is 58.0% of the cooled state's energy. In that state the Fe–Fe pairs at 2.92 Å that are opposed in this order have a mean cosine of 0.00, and the Fe–Fe pairs at 4.14 Å that are parallel in this order have a mean cosine of −1.00.", "In a classical Monte Carlo (UppASD) the cooled state orders at 1080 K, against 1510 K in mean field. Since that state isn't the collinear order that was calculated, neither of its temperatures is given as a value. Couplings from small turns may not hold so far from the calculated order, so they suggest only that turning some spins would lower it.", "The response is on a k-mesh of 1,125 points, with a smearing of 0.1 eV.", "A metal's distant couplings converge slowly. In our test on 142 metals of up to 16 atoms, by the force theorem, a k-mesh 1.5 times as fine, with the couplings faded out by 36 Å, changed the mean-field temperature by a median 1%. It changed those stiffnesses and magnon speeds that we would give as values by a median 3%, and one in ten by over 14%, and it reversed the order's stability against small turns in 9 of the metals.", "The remaining notes are on the crystal's structure and ground state.", "Another structure of this formula, one built by analogy with a form of SrCo₂Si₂, in space group I4/mmm too, with much the same sites but 3% smaller in volume, lies 5 meV per atom below the crystal."]}, "run_times": {"this_property": ["r²SCAN single point (5 atoms, 200 k-points, spin-polarised, light settings): 7 s on 4 vCPUs (Intel Xeon).", "r²SCAN single point with exchange couplings (5 atoms, 1,125 k-points, spin-polarised): 7.6 min on 4 vCPUs (Intel Xeon).", "UppASD, classical Heisenberg Monte Carlo temperature scan with the model's ground state (2 spins and 1,300 couplings per cell, supercells of some thousands of spins): 5.9 min on 4 vCPUs (AMD EPYC).", "Together these used 54 vCPU-minutes."]}}